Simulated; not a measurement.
{"formula": "Ba2GeSe4", "space_group": "P2_1/m", "property": "lattice thermal conductivity", "of": {"temperature_K": 300}, "method": {"name": "the phonons' Boltzmann equation with three-phonon, four-phonon and isotope scattering, and wave-like tunnelling between branches, on forces from r²SCAN+rVV10", "program": "The DFT code, phono3py 4.13 and FourPhonon 1.3, with our own scripts for the force constants", "known_error": "In our test of r²SCAN near 300 K on 7 crystals with such strongly damped phonons, it was typically a factor of 1.4 from the measured value, and mostly too low."}, "notes": ["The conductivity is a mean over directions, for the perfect lattice as it is at 0 K, whether or not that survives to this temperature.", "The force constants were fitted to the forces in 100 randomly displaced supercells, with Born charges found by perturbation theory with r²SCAN.", "The strongest bonds set the cubic forces' share, which says little of a loosely held atom.", "The carriers' medians are weighted by the heat that each mode carries, and that of the free path needn't be the product of the other two. These medians follow whichever modes still carry the heat, so more scattering can raise them.", "Branches are counted from the lowest at each wavevector.", "The phonons' mesh has 567 wavevectors, and a listed mode's share of the heat is that of all its equivalent wavevectors together. The modes nearest Γ also stand for the longer waves that the mesh misses, so their shares, and those of the lowest frequencies, depend on the mesh. The four-phonon rates are sampled at random, so the lifetime and share of a mode that is scattered mostly that way can be far off.", "Tunnelling between branches is in the conductivity, and is left out of the shares of the heat and of the medians.", "The grains' walls are taken to scatter every phonon. The values by axis within one grain have the bulk crystal's tunnelling.", "An element's sites are numbered in the order in which the structure lists them.", "Wavevectors q are in the reciprocal axes of the conventional cell.", "The remaining notes are on the crystal's structure and ground state.", "The gap in r²SCAN+rVV10 is typically 20 to 30% too narrow, by our tests."], "caution": "Some of these results are doubtful; see the notes after them.", "structure": {"cell": {"a": 7.001, "b": 7.081, "c": 9.173, "beta": 109.15}, "sites": [["Ba", "2e", 0.2135, 0.25, 0.0463], ["Ba", "2e", 0.2852, 0.25, 0.577], ["Ge", "2e", 0.7934, 0.25, 0.2111], ["Se", "2e", 0.5866, 0.25, 0.3681], ["Se", "2e", 0.6311, 0.25, 0.9409], ["Se", "4f", 0.0114, 0.5097, 0.2735]], "relaxed_in": "r²SCAN+rVV10", "starting_structure": "a measured one from the Crystallography Open Database"}, "values": {"conductivity_W_per_m_K": 0.67, "conductivity_by_axis_W_per_m_K": {"a": 0.62, "b": 0.68, "c": 0.73}, "principal_conductivities_W_per_m_K": [0.59, 0.68, 0.74], "isotopically_pure_conductivity_W_per_m_K": 0.68, "conductivity_in_100_nm_grains_W_per_m_K": 0.56, "conductivity_by_axis_within_one_100_nm_grain_W_per_m_K": {"a": 0.5, "b": 0.61, "c": 0.58}, "frequency_below_which_heat_is_carried_in_100_nm_grains_cm-1": {"50%": 30, "90%": 114}, "percent_of_heat_by_the_lowest_three_branches_in_100_nm_grains": 65, "lattice_thermal_diffusivity_mm2_per_s": 0.52, "isochoric_heat_capacity_MJ_per_m3_K": 1.3, "heat_carriers": {"median_free_path_nm": 13, "median_speed_km_per_s": 1.7, "median_lifetime_ps": 6.9, "percent_of_heat_capacity_that_carries_half_the_heat": 0.71}, "frequency_below_which_heat_is_carried_cm-1": {"50%": 25, "90%": 106}, "percent_of_heat_by_frequency_cm-1": {"0 to 20": 37, "20 to 40": 34, "40 to 60": 9, "60 to 80": 4, "80 to 100": 4, "100 to 120": 5, "120 to 140": 2, "over 140": 5}, "percent_of_heat_by_branch": {"1": 29, "2": 23, "3": 20, "4": 2, "5": 1, "6": 1, "7 to 42": 24}, "modes_that_carry_the_most_heat": [{"branch": 3, "at": "q = (1/9, 0, 0)", "equivalent_wavevectors": 2, "frequency_cm-1": 15, "speed_km_per_s": 3.0, "lifetime_ps": 46, "percent_of_heat": 4.7}, {"branch": 1, "at": "q = (1/9, 0, −1/7)", "equivalent_wavevectors": 2, "frequency_cm-1": 9, "speed_km_per_s": 1.9, "lifetime_ps": 82, "percent_of_heat": 3.3}, {"branch": 2, "at": "q = (0, 0, 1/7)", "equivalent_wavevectors": 2, "frequency_cm-1": 11, "speed_km_per_s": 2.8, "lifetime_ps": 34, "percent_of_heat": 3.0}, {"branch": 3, "at": "q = (0, 0, 1/7)", "equivalent_wavevectors": 2, "frequency_cm-1": 19, "speed_km_per_s": 3.3, "lifetime_ps": 21, "percent_of_heat": 2.6}, {"branch": 2, "at": "q = (1/9, 0, 0)", "equivalent_wavevectors": 2, "frequency_cm-1": 13, "speed_km_per_s": 2.5, "lifetime_ps": 24, "percent_of_heat": 1.7}, {"branch": 3, "at": "q = (0, 1/9, 1/7)", "equivalent_wavevectors": 4, "frequency_cm-1": 25, "speed_km_per_s": 3.1, "lifetime_ps": 9.1, "percent_of_heat": 1.7}, {"branch": 2, "at": "q = (0, 1/9, 0)", "equivalent_wavevectors": 2, "frequency_cm-1": 10, "speed_km_per_s": 1.9, "lifetime_ps": 38, "percent_of_heat": 1.6}, {"branch": 3, "at": "q = (1/9, 1/9, −1/7)", "equivalent_wavevectors": 4, "frequency_cm-1": 28, "speed_km_per_s": 3.2, "lifetime_ps": 7.9, "percent_of_heat": 1.6}], "heat_capacity_weighted_anharmonic_linewidth_percent_of_frequency": 4.0, "that_linewidth_without_four_phonon_scattering_percent": 2.6, "cubic_forces_at_classical_thermal_displacements_percent_of_harmonic": 20, "four_phonon_percent_of_heat_carrying_phonons_scattering": 18, "tunnelling_percent_of_conductivity": 19}, "ground_state": {"method": "r²SCAN+rVV10", "program": "dft", "energy_above_hull_meV_per_atom": 0, "magnetic_order": "none"}, "notes_on_the_results": {"notes": ["The direction of the lowest principal value lies 8° from the normal to b and c.", "The conductivity would be 27% higher without four-phonon scattering, and unchanged in the relaxation-time approximation.", "Our own correction for the longest sound waves, which phono3py's mesh samples poorly, gives 12% of the conductivity.", "Tunnelling isn't calculated again for the mean values without four-phonon scattering, with one isotope of each element and in grains, but is held at 0.13 W/(m K).", "By the fitted force constants, the lowest optical mode at Γ is 33 cm⁻¹, moving the atoms mostly along b, with 66% of its kinetic energy on Se (32% on Se2 and 19% on Se3) and 31% on Ba (23% on Ba2); and the lowest mode of the waves that double the cell, at q = (1/2, 0, 1/2), is 19 cm⁻¹, with 50% of its kinetic energy on Se (22% on Se3 and 17% on Se2), 38% on Ba (21% on Ba2 and 17% on Ba1) and 12% on Ge. Under 40 cm⁻¹ the fit can be off by tens of cm⁻¹, and can hide a weak instability.", "At 300 K its phonons are strongly damped. Heat then also shifts their frequencies, which is left out, and can change the value by a third or more.", "A separate calculation of its harmonic spectrum, by frozen waves, found no imaginary mode at its own wavevectors."]}, "run_times": {"this_property": ["Drawing of randomly displaced supercells: 2 s on 4 vCPUs (AMD EPYC).", "r²SCAN+rVV10 single point, 104 runs: from 9 s (42 atoms, 4 k-points) to 64 s (70 atoms, 12 k-points) on 16 vCPUs (AMD EPYC), summing to 40 min.", "r²SCAN DFPT permittivity and Born charges with their ground state (14 atoms, 36 k-points, further k-points of its own for the field's response): 73 s on 16 vCPUs (AMD EPYC).", "phono3py and FourPhonon, phonon Boltzmann transport with three-phonon scattering and randomly sampled four-phonon processes, after a fit of force constants to given forces (14 atoms, 567 three-phonon q-points): 5.5 min on 16 vCPUs (AMD EPYC).", "Together these used 13 vCPU-hours."]}}